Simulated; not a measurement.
{"formula": "Cs2K2PuO6", "space_group": "C2/m", "property": "orbital make-up of the electronic states", "method": {"name": "r²SCAN, with Löwdin's projections of the states", "program": "our DFT code", "known_error": "In our tests on 61 crystals, our DFT code and VASP agreed within 0.05 eV on a centre and 1 point on a share nine times in ten, but another choice of orbitals often changes a share by 10 to 60% of itself, and typically moves a centre by 0.1 eV, or by 0.3 for an early metal's d and 0.7 for a metal's p."}, "notes": ["Our DFT code projects the states on free atoms' orbitals, made orthogonal by Löwdin's method, and our own script averages over energy, so counts and shares are approximate.", "A shell's centre is the mean energy of the middle 80% of its filled states, over all its element's atoms, and its marks are the means around their 10% and 90% points. Its count includes its share of the bonds, so a formally empty shell has one too.", "What a shell has below the lowest energy that is counted, as in the 2s bands of N, O and F, is left out, so its count can be short.", "Energies are from the valence-band top, and states are counted down to −12 eV, or −17 for Cs 5p and K 3p. A shell may have gaps between its marks, so its centre is a mean and needn't be a level. Weight in a distant band can pull a mark far out, and the centre too.", "In reality the 5f states of Pu are much changed by spin–orbit coupling and by correlation, which are left out, so their figures are only a rough guide.", "The shares of the highest filled and the lowest empty state are means over any states that are degenerate with them. Those within 0.3 eV can differ, since a flatter band nearby can outweigh that state.", "The rest of the states lies in shells that aren't named, such as most elements' outer s, or in no orbital, as between the atoms. Most metals' empty p shells aren't projected on, so their neighbours' counts and shares take in part of that weight.", "The empty d shell of Cs isn't projected on, so the other atoms' shares take in part of that weight.", "The d shell of Pu is wide enough to take in part of the neighbours' states, so its weight in the filled states can be too high.", "These states are calculated without spin–orbit coupling, which would split Cs 5p.", "The remaining notes are on the crystal's structure and ground state.", "The ground state's two gaps alone don't show whether spin–orbit coupling has inverted the bands.", "Where empty 5f levels set the gap, that in r²SCAN can be far narrower than a hybrid functional's, and we haven't tested it against measurement.", "With spin–orbit coupling a gap in r²SCAN is usually too narrow, unless the bands are inverted, so it needn't be nearer the real one than the gap without."], "structure": {"cell": {"a": 6.785, "b": 10.812, "c": 6.997, "beta": 110.19}, "sites": [["Cs", "4g", 0, 0.1847, 0], ["K", "4h", 0, 0.3438, 0.5], ["Pu", "2c", 0, 0, 0.5], ["O", "4i", 0.1754, 0, 0.3242], ["O", "8j", 0.1784, 0.13, 0.6694]], "relaxed_in": "r²SCAN", "starting_structure": "a calculated one from the Alexandria database"}, "values": {"filled_shells": {"Cs 5p": {"electrons_per_atom": 5.9, "centre_eV": -7.35, "lower_mark_eV": -8.1, "upper_mark_eV": -6.5}, "K 3p": {"electrons_per_atom": 6.0, "centre_eV": -11.93, "lower_mark_eV": -12.1, "upper_mark_eV": -11.7}, "Pu 6d": {"electrons_per_atom": 1.7, "centre_eV": -2.8, "lower_mark_eV": -4.0, "upper_mark_eV": -2.6}, "Pu 5f": {"electrons_per_atom": 4.7, "centre_eV": -2.01, "lower_mark_eV": -2.4, "upper_mark_eV": -0.8}, "O 2p": {"electrons_per_atom": 4.7, "centre_eV": -1.6, "lower_mark_eV": -2.9, "upper_mark_eV": -0.2}}, "shares_within_0.3_eV_of_the_valence_band_top_percent": {"O 2p": 84, "Pu 5f": 7, "the rest": 8}, "shares_within_0.3_eV_of_the_conduction_band_bottom_percent": {"Pu 5f": 99, "the rest": 1}, "shares_of_the_highest_filled_state_percent": {"O 2p": 81, "Pu 5f": 9, "the rest": 10}, "shares_of_the_lowest_empty_state_percent": {"Pu 5f": 99, "the rest": 1}}, "ground_state": {"method": "r²SCAN", "program": "our DFT code", "energy_above_hull_meV_per_atom": 105, "magnetic_order": "none"}, "notes_on_the_results": {"notes": ["The highest energy at which Cs 5p holds most of the states is −6.65 eV, and the next band begins 3.60 eV above that. The highest energy at which K 3p holds most of the states is −11.70 eV, and the next band begins 3.40 eV above that."]}, "run_times": {"this_property": ["Our DFT code, r²SCAN single point with density of states (11 atoms, 180 k-points, 900-point k-mesh for the density of states): 30 s on 16 vCPUs (Intel Xeon)."]}}